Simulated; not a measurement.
{"formula": "MgHg2CdTe4", "space_group": "I-42m", "property": "vacancy", "of": {"defect": "Hg vacancy", "charge": 0}, "method": {"name": "r²SCAN+rVV10 supercell, relaxed in a fixed cell", "program": "dft", "known_error": "In 25 pure metals the vacancy's energy was 0.3 eV from the measured one on average and up to 1.1 eV off, and five vacancies other than O's in compounds with a gap were 0.2 to 1.1 eV too low; no alloy or metallic compound was checked, and of magnetic compounds only two oxides, whose O vacancies were 0.3 and 0.9 eV too high."}, "notes": ["Only the neutral defect was calculated, though in a crystal with a gap a charged one may cost less.", "The values leave out spin–orbit coupling.", "The remaining notes are on the crystal's structure and ground state.", "The ground state's two gaps alone don't show whether spin–orbit coupling has inverted the bands.", "Without spin–orbit coupling, a narrow gap in r²SCAN+rVV10 of a compound of Sb, Te, Hg or Tl can be too wide as well as too narrow.", "With spin–orbit coupling a gap in r²SCAN+rVV10 is usually too narrow, unless the bands are inverted, so it needn't be nearer the real one than the gap without."], "values": {"formation_energy_with_its_atom_put_in_its_element_eV": null, "element_as": null, "change_of_net_moment_muB": null}, "structure": {"cell": {"a": 6.513, "c": 12.954}, "sites": [["Mg", "2a", 0, 0, 0], ["Hg", "4d", 0, 0.5, 0.25], ["Cd", "2b", 0, 0, 0.5], ["Te", "8i", 0.2475, 0.2475, 0.1231]], "relaxed_in": "r²SCAN+rVV10", "starting_structure": "a calculated one from the Alexandria database"}, "ground_state": {"method": "r²SCAN+rVV10", "program": "dft", "energy_above_hull_meV_per_atom": 11, "magnetic_order": "none"}, "notes_on_the_results": {"notes": ["Its energy isn't settled. Of the 47 atoms over 5.4 Å away, it moves 2 by more than the 0.5 Å that is allowed. The largest such move is Hg's 0.54 Å, so the supercell may be too small for it, or the crystal unstable. In a supercell of 64 atoms that repeats every 13.0 Å, the calculation gave 1.81 eV for the vacancy, against solid Hg (space group R-3m). A lone vacancy's energy in this crystal may be very different, so nothing here counts as a value. A learned potential (PET-OMat) gave DFT its first guess. Two further starting structures for DFT had a new bond between two of the vacancy's anions. One of those gave the lowest form."]}, "run_times": {"this_property": ["The learned potential PET-OMat, relaxations of a supercell with a vacancy (63 atoms, 1 defect position): 28 s on 16 vCPUs (AMD EPYC).", "r²SCAN+rVV10 relaxation in a fixed cell, 2 runs (63 atoms, 9 k-points, 5 steps): 59 to 65 s each on 16 vCPUs (AMD EPYC).", "r²SCAN+rVV10 single point, 4 runs (63 atoms, 9 k-points, spin-polarised): 58 s to 2.0 min each on 16 vCPUs (AMD EPYC), summing to 5.6 min.", "r²SCAN+rVV10 single point, 3 runs: from 6 s (8 atoms, 72 k-points) to 3.9 min (63 atoms, 16 k-points) on 4 vCPUs (Intel Xeon), summing to 5.9 min.", "r²SCAN+rVV10 relaxation in a fixed cell, 3 runs (9 k-points): from 93 s (64 atoms, 7 steps) to 2.6 min (63 atoms, 9 steps) on 16 vCPUs (AMD EPYC), summing to 6.8 min.", "r²SCAN+rVV10 single point, 5 runs (63 atoms): from 49 s (16 k-points) to 2.8 min (9 k-points, spin-polarised) on 16 vCPUs (AMD EPYC), summing to 9.6 min.", "Together these used 6.9 vCPU-hours.", "Its runs, timed or not, include those on the perfect crystal, but not any shared ones behind its element's energy."]}}